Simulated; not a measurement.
{"formula": "KNO3", "space_group": "Pnma", "property": "the electronic and static permittivities, Born charges and optical vibrations at Γ", "method": {"name": "the dielectric response, starting from the crystal as relaxed in revPBE+D3", "program": "our DFT code", "run_in": "revPBE+D3", "as_run": ["Our DFT code calculated the response to a field and the vibrations at Γ by perturbation theory in revPBE+D3, for the relaxed crystal."], "by_quantity": ["birefringence: revPBE+D3, of the electrons alone, at long wavelengths; in size", "refractive index: revPBE+D3, of the electrons alone, at long wavelengths"], "in_general": "Perturbation theory gives the electronic permittivity and, except in most magnets, the Born charges. Where it can't take the ground state's functional, another stands in. Harmonic vibrations give the ions' part. Against measurements, r²SCAN's electronic permittivity was typically 5% off (HSE06's 2%), at worst 31% high or 66% low, and the top frequency 3%. Across 120 crystals, r²SCAN's static permittivity was typically 4% off below 20, and 21% above. Our DFT code gives the electrons' response and force constants. A repeat uses VASP. Our own scripts take slopes where runs give only forces or Berry phases, impose symmetry and sum rules, find the modes, and apply Gonze and Lee's formulas."}, "notes": ["Our DFT code calculated the response to a field and the vibrations at Γ by perturbation theory in revPBE+D3, for the relaxed crystal."], "structure": {"cell": {"a": 6.486, "b": 5.526, "c": 9.299}, "sites": [["K", "4c", 0.2446, 0.25, 0.0834], ["N", "4c", 0.0913, 0.25, 0.7445], ["O", "4c", 0.0958, 0.25, 0.6083], ["O", "8d", 0.0913, 0.0513, 0.8128]], "relaxed_in": "revPBE+D3", "starting_structure": "a measured one from the Crystallography Open Database"}, "values": {"electronic_permittivity": 2.05, "static_permittivity": 4.6, "refractive_index": 1.432, "birefringence": 0.167, "lowest_optical_vibration_at_Γ_in_cm⁻¹": 53, "highest_vibration_at_Γ_without_the_longitudinal_shift_in_cm⁻¹": 1402, "highest_vibration_at_Γ_with_the_longitudinal_shift_in_cm⁻¹": 1407}, "notes_on_the_results": {"notes": ["Electronic permittivity ε∞, with the ions held: 1.74 along a, 2.21 along b and 2.21 along c, with a mean of 2.05. Well below the gap and above the vibrations, the mean gives a refractive index of 1.432, and the birefringence is 0.167.", "Born charges in e, as means over directions: K +1.20, N +1.62 (principal values +0.16, +2.34 and +2.37), O1 −0.94 (principal values −1.71, −0.68 and −0.42), O2 −0.94 (principal values −1.72, −0.69 and −0.42).", "Static permittivity, with the ions free and the cell held: 4.32 along a, 4.80 along b and 4.70 along c, with a mean of 4.61. Of the 2.56 that the ions add to the mean, 0.84 comes from the vibration at 106 cm⁻¹ (kinetic energy 62% K and 29% O), 0.69 from that at 139 cm⁻¹ (57% K and 36% O) and 0.64 from that at 144 cm⁻¹ (58% K and 34% O). The lowest vibration that adds 0.1 or more is at 61 cm⁻¹ (52% O and 48% K), and adds 0.11. The polar vibrations' mean frequency, weighted by what each adds and taken over inverse squares, is 118 cm⁻¹.", "Optical vibrations at Γ, without the longitudinal shift, run from 53 to 1402 cm⁻¹, and number 57. The lowest one's kinetic energy is 57% O, 29% K and 14% N, and the highest one's 70% N and 30% O. With the field that a long polar wave brings, the highest frequency in any direction is 1407 cm⁻¹."]}, "run_times": {"this_calculation": ["Our DFT code, revPBE+D3 DFPT Γ-point phonons, permittivity and Born charges with their ground state (20 atoms, 36 k-points, 36-point k-mesh for the density and further k-points of its own for the field's response): 34 s on 16 vCPUs (AMD EPYC)."]}}